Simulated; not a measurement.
{"formula": "Ni4AuGa", "space_group": "C2/m", "property": "Bader charges", "method": {"name": "r²SCAN, with Bader's analysis of the density", "program": "our DFT code", "known_error": "In our tests on over 100 crystals, our DFT code's and VASP's mean charges of an element differed by 0.01 e in the median, and by about 0.3 e at most, in perchlorates, where our DFT code's match a calculation with all the electrons."}, "notes": ["Sites are numbered by element in the order of the structure's list, and are given only where an element's atoms differ by 0.05 e or more.", "A Bader charge is not an oxidation state: in a salt it's usually smaller, and in an alloy it also counts how the atoms share the space.", "Our own script averages the atoms' charges, and gives any maximum of the density on a bond between two like atoms of a non-metal or metalloid to those atoms.", "Electrons between the atoms, as in an electride, count as an atom's unless the density has a maximum there.", "The values leave out spin–orbit coupling."], "caution": "The crystal's structure or ground state is in some doubt; see the notes after the results.", "structure": {"cell": {"a": 8.112, "b": 3.59, "c": 5.261, "beta": 108.51}, "sites": [["Ni", "4i", 0.3256, 0, 0.6554], ["Ni", "4i", 0.3352, 0, 0.1805], ["Au", "2a", 0, 0, 0], ["Ga", "2c", 0, 0, 0.5]], "relaxed_in": "r²SCAN", "starting_structure": "a calculated one from the Alexandria database"}, "values": {"mean_charges_e": {"Ni": 0.03, "Au": -0.63, "Ga": 0.52}, "charges_of_unlike_sites_e": {"Ni1": -0.01, "Ni2": 0.07}, "mean_basin_volumes_Å3": {"Ni": 11.1, "Au": 17.2, "Ga": 11.1}}, "ground_state": {"method": "r²SCAN", "program": "our DFT code", "energy_above_hull_meV_per_atom": 105, "magnetic_order": "ferromagnetic"}, "notes_on_the_results": {"notes": ["The remaining notes are on the crystal's structure and ground state.", "DFT often gives a metal weak moments that the real one lacks, so this one's may not be real."]}, "run_times": {"this_property": ["Our DFT code, r²SCAN single point with Bader charges (6 atoms, 1,568 k-points, spin-polarised): 51 s on 16 vCPUs (AMD EPYC)."]}}